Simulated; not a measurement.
{"series": "Guests put into the same voids of amorphous W₂N, in which only the guest changes", "guest": "Si", "host": "amorphous W₂N", "what": "One extra Si atom, put in turn into each cell's roomiest void and the roomiest that lies 4.5 Å or more from that, and the lowest way that was found out of the place in which it comes to rest. That can be the site of a host atom, which it has pushed away. These are single hops, often uphill or with neighbours moving too, and not a path across the film.", "method": "Plane-wave PAW DFT in our DFT code, in neutral cells at the host's own lattice, with a Gaussian smearing of 0.1 eV and no vibrational terms. r²SCAN relaxed the atoms to about 0.025 eV/Å, and ran climbing-image elastic bands to 0.06, at the one k-point (¼, ¼, ¼) and without the program's default test that a top has only one unstable direction. Its energies are single points with a search for lower electronic states, on a shifted 2×2×2 mesh, with a smooth cutoff centred on 510 eV, and are extrapolated to no smearing. PBEsol and RPBE have the same structures, scaled to the host's volume in that functional, with no relaxation or search of their own, so a very low barrier can come out negative. They start from r²SCAN's state, or for a foreign guest from V to Ni afresh, with a moment on it.", "search": "The learned potential PET-MAD-S 1.6 let the guest fall, up to six times, to any lower state that it found within 2 Å or behind a barrier under 0.3 eV. It then pulled it in up to 16 directions until it rested in a well 2 Å or more away, and relaxed up to six of those paths. r²SCAN ran up to four of the lowest. From r²SCAN's start, another learned potential then made bands to up to 32 points around the guest, and r²SCAN ran up to three of the lowest. Where r²SCAN met a lower start, both searches proposed again from there, for up to six rounds in all. r²SCAN's lowest band from the last start that moves the guest 1.8 Å or more is given, with any that ends in a well preferred. In 1 of the voids a like guest's result pointed to a much lower path or site, so its path, or its whole structure with this guest in its place, was tried too, with more rounds from any lower start. ", "definitions": "The solution energy is the cell's with the guest, less the host's and that of an atom of the guest's element. Where the host relaxed to a lower state once the guest was taken out, that state is the reference (host_settled_by_eV). The barrier is the path's top over its start, and the top over the element is the sum of those two. Any settling of the glass along the path counts in its top and end. Where the guest's resting place includes the chief moves of a still lower state, which the same cell reached once a guest was taken out in another run, that one is the reference (host_settled_in_another_run_by_eV). An element's reference is its crystal, relaxed in each functional: diamond-type Si. A rate is (kT/h) exp(−barrier/kT), with that prefactor assumed, for a guest that is already at the start. It ignores the hop back, and so is no rate of diffusion. Neighbours lie within 0.45 Å of the sum of the two covalent radii. Charges and volumes are Bader's, and are null where the program warned of unstable basins at or beside the guest, and for Be, whose charges proved erratic. Moments are Hirshfeld's, and in a host that is otherwise no magnet a small one on the cell alone may be an artefact. atoms_near lists those within 3.6 Å of the guest, by their x, y and z from it in Å. band is at the one k-point, and gives each image's distance of the guest from its start in Å, and its energy in eV. Of the other bands, an unfinished one was usually stopped as too high, so its top is no saddle, and one to no well ends under 0.05 eV below its top. band's_warnings are the program's own codes. estimated_change_at_a_relaxed_volume_eV comes from the pressures and the bulk modulus, and isn't included in any value.", "lab_check": "This missed its check. It rests on three loose measurements of Cu's activation energy, with a mark of 25% on average. The last probably includes the energy of solution, and our mean top over the element is 58% under it. We found no value that we could use for amorphous Ta–N, Ta–Si–N, Ti–Si–N, W–N or a carbide. In 32 scored cases in metallic glasses the same barrier was on average 53% off, and too low in all. So these single hops' barriers and rates shouldn't be taken for those of long-range diffusion. No solution energy was checked.", "known_errors": "Sites differ, so in nitrides and carbides a case's mean solution energy has a standard error of about 0.24 eV (34% of its typical size), and its mean barrier one of 0.23 eV (18%). In other hosts those are 0.16 eV (26%) and 0.18 eV (16%). A missed path leaves a barrier too high, and a missed site leaves a solution energy too high and usually its barrier too low. A settling of the glass that no run exposed counts as binding, and leaves a solution energy too low. The later rounds of the search lowered the first round's top by over 0.1 eV in 161 of 791 voids. In 5% of hops the motion across the top is chiefly the host's, so the barrier of the guest's own step may differ. In 15 cases, a search twice as hard from another seed moved 90 solution energies by a mean of 0.24 eV (31% of their mean size): 22 down and 14 up by over 0.1 eV, and at worst by 2.0. It moved 88 barriers by a mean of 0.29 eV (22% of their mean size): 22 down and 24 up by over 0.1 eV, and at worst by 2.5. It moved those 15 cases' mean barriers by a mean of 0.16 eV (12% of their mean size). Going from the one k-point to the mesh moved 1309 barriers of voids and vacancies by a mean of 0.05 eV (5% of their mean size), and a 3×3×3 mesh then moved 16 voids' barriers by a mean of 0.02 eV (1% of their mean size). VASP's r²SCAN, on the same structures, differed from 23 barriers by a mean of 0.005 eV (0.5% of their mean size). The test of a top's order left 13 voids' barriers unchanged, 12 of them in metallic glasses. Three more, in trial cells of nitrides, gave no comparison, as the repeat found a lower start. No larger cell was tried.", "the_host": {"cells": "3 periodic cells with no surface, chosen from four or five for a low energy and no strong Bragg peak, though so small a cell can be partly ordered or demixed. Learned potentials quenched them from the melt (PET-MAD-S 1.6 at about 300 K/ps), with springs to keep hot anions from pairing. The learned PET-MAD-S 1.6 annealed each briefly and kept whichever of 520 or more local disturbances, swaps of unlike atoms among them, lowered it, and r²SCAN relaxed it to about zero stress. Such a glass can still settle further, and a deposited film can be more porous, less pure or crystalline.", "atoms_in_a_cell": {"N": 36, "W": 72}, "in_r²SCAN_without_spin": {"density_g_cm3": 16.05, "one_cell's_rough_bulk_modulus_GPa": 280, "states_at_the_Fermi_level_per_eV_and_atom": 0.44, "mean_Bader_charges_e": {"N": -1.51, "W": 0.76}}}, "over_the_voids": {"solution_energy_eV": {"count": 6, "mean": {"r²SCAN": 0.22, "PBEsol": -0.18, "RPBE": 0.27}, "r²SCAN's_range": [-0.5, 1.17], "r²SCAN's_standard_error": 0.26, "methods'_agreement_beyond_0.05_eV": {"on_each_member's_sign": {"agree": 5, "disagree": 1}, "on_each_pair's_order": {"agree": 13, "disagree": 1, "too_close_to_tell": 1}}}, "barrier_eV": {"count": 6, "mean": {"PBEsol": 1.43, "RPBE": 1.47}, "r²SCAN's_range": [0.94], "r²SCAN's_standard_error": 0.23, "methods'_agreement_beyond_0.05_eV": {"on_each_member's_sign": {"agree": 6, "disagree": 0}, "on_each_pair's_order": {"agree": 13, "disagree": 0, "too_close_to_tell": 2}}}, "top_over_the_element_eV": {"count": 6, "mean": {"PBEsol": 1.24}, "r²SCAN's_range": [2.37], "r²SCAN's_standard_error": 0.29, "methods'_agreement_beyond_0.05_eV": {"on_each_member's_sign": {"agree": 6, "disagree": 0}, "on_each_pair's_order": {"agree": 12, "disagree": 0, "too_close_to_tell": 3}}}}, "voids": [{"cell": 1, "solution_energy_eV": {"r²SCAN": 0.2, "PBEsol": -0.41, "RPBE": 0.28}, "barrier_eV": {"r²SCAN": 0.94, "PBEsol": 0.91, "RPBE": 0.83}, "top_over_the_element_eV": {"r²SCAN": 1.14, "PBEsol": 0.5, "RPBE": 1.11}, "end_over_start_eV": {"r²SCAN": 0.66, "PBEsol": 0.95, "RPBE": 0.61}, "log10_of_the_hop's_rate_per_s": {"100 °C": {"r²SCAN": 0.2, "PBEsol": 0.6, "RPBE": 1.7, "spread": 1.5}, "400 °C": {"r²SCAN": 6.1, "PBEsol": 6.3, "RPBE": 6.9, "spread": 0.8}}, "in_r²SCAN": {"start's_distance_from_the_void_Å": 0.3, "at_the_start": {"neighbours": {"N": {"count": 1, "shortest_Å": 1.78, "mean_Å": 1.78}, "W": {"count": 6, "shortest_Å": 2.55, "mean_Å": 2.68}}, "charge_e": 0.66, "volume_Å³": 12.0, "moment_μB": 0.0}, "host_atoms_displaced_over_1_Å_at_the_start": {}, "rise_in_the_cell's_pressure_on_insertion_GPa": 0.31, "estimated_change_at_a_relaxed_volume_eV": {"solution_energy": 0.0, "barrier": 0.0}, "at_the_top": {"neighbours": {"N": {"count": 1, "shortest_Å": 1.91, "mean_Å": 1.91}, "W": {"count": 5, "shortest_Å": 2.46, "mean_Å": 2.68}}, "charge_e": 0.75, "volume_Å³": 12.3, "moment_μB": 0.0}, "moving_most_across_the_top": "the guest", "at_the_end": {"neighbours": {"N": {"count": 2, "shortest_Å": 1.75, "mean_Å": 1.83}, "W": {"count": 7, "shortest_Å": 2.42, "mean_Å": 2.76}}, "charge_e": 1.32, "volume_Å³": 9.2, "moment_μB": 0.0}, "jump_Å": 3.26, "neighbours_left_behind": 4, "other_atoms_that_moved_over_1_Å": [], "band": [[0.0, 0.0], [0.1, 0.19], [0.3, 0.77], [0.7], [1.2, 0.64], [1.5, 0.7], [1.7, 0.86], [2.4, 0.79], [3.0, 0.41], [3.0, 0.32], [3.3, 0.61]], "band's_warnings": ["neb_end_point"], "other_bands'_tops_eV": ["1.05", "1.40 (unfinished)", "1.40 (unfinished)", "2.09 (unfinished)"], "moved_with_spin": false, "rise_in_the_cell's_pressure_from_start_to_top_GPa": 0.31}}, {"cell": 1, "doubts": ["Some of these results are doubtful; see the notes after them."], "solution_energy_eV": {"r²SCAN": -0.5, "PBEsol": -1.02, "RPBE": -0.44}, "end_over_start_eV": {"PBEsol": 1.18, "RPBE": 1.14}, "log10_of_the_hop's_rate_per_s": {"100 °C": {"r²SCAN": -2.7, "PBEsol": -4.6, "RPBE": -4.2, "spread": 1.9}, "400 °C": {"r²SCAN": 4.5, "PBEsol": 3.4, "RPBE": 3.7, "spread": 1.1}}, "host_settled_by_eV": {"r²SCAN": 2.02}, "in_r²SCAN": {"start's_distance_from_the_void_Å": 2.1, "at_the_start": {"neighbours": {"N": {"count": 1, "shortest_Å": 2.04, "mean_Å": 2.04}, "W": {"count": 6, "shortest_Å": 2.51, "mean_Å": 2.63}}, "charge_e": 0.18, "volume_Å³": 14.2, "moment_μB": 0.0}, "host_atoms_displaced_over_1_Å_at_the_start": {"N": 5, "W": 3}, "rise_in_the_cell's_pressure_on_insertion_GPa": 0.42, "estimated_change_at_a_relaxed_volume_eV": {"solution_energy": -0.01, "barrier": -0.02}, "at_the_top": {"neighbours": {"N": {"count": 3, "shortest_Å": 1.75, "mean_Å": 1.94}, "W": {"count": 6, "shortest_Å": 2.46, "mean_Å": 2.82}}, "charge_e": 1.62, "volume_Å³": 9.4, "moment_μB": 0.0}, "moving_most_across_the_top": "the guest", "at_the_end": {"neighbours": {"N": {"count": 3, "shortest_Å": 1.75, "mean_Å": 1.82}, "W": {"count": 6, "shortest_Å": 2.53, "mean_Å": 2.76}}, "charge_e": 1.9, "volume_Å³": 8.1, "moment_μB": 0.0}, "jump_Å": 3.29, "neighbours_left_behind": 6, "other_atoms_that_moved_over_1_Å": [], "band": [[0.0, 0.0], [0.5, 0.09], [1.1, 0.25], [1.6, 0.27], [1.9, 0.27], [2.3, 0.5], [2.6, 0.72], [3.0], [3.3, 1.1]], "other_bands'_tops_eV": ["1.28", "3.15 (unfinished)", "3.34 (unfinished)"], "moved_with_spin": false, "rise_in_the_cell's_pressure_from_start_to_top_GPa": 0.76}, "notes_on_the_results": {"doubts": ["The host settled by 2.0 eV around this guest, so its cell is no longer quite the one that other guests met."]}}, {"cell": 2, "solution_energy_eV": {"r²SCAN": -0.25, "PBEsol": -0.59, "RPBE": -0.19}, "barrier_eV": {"PBEsol": 2.26}, "top_over_the_element_eV": {"PBEsol": 1.67, "RPBE": 2.25}, "end_over_start_eV": {"PBEsol": 2.14, "RPBE": 2.22}, "log10_of_the_hop's_rate_per_s": {"100 °C": {"r²SCAN": -20.0, "PBEsol": -17.6, "RPBE": -20.1, "spread": 2.5}, "400 °C": {"r²SCAN": -5.1, "PBEsol": -3.8, "RPBE": -5.2, "spread": 1.4}}, "host_settled_in_another_run_by_eV": {"r²SCAN": 0.26}, "in_r²SCAN": {"start's_distance_from_the_void_Å": 1.3, "at_the_start": {"neighbours": {"W": {"count": 7, "shortest_Å": 2.58, "mean_Å": 2.66}}, "charge_e": -0.43, "volume_Å³": 17.1, "moment_μB": 0.0}, "host_atoms_displaced_over_1_Å_at_the_start": {"N": 4, "W": 1}, "rise_in_the_cell's_pressure_on_insertion_GPa": 2.5, "estimated_change_at_a_relaxed_volume_eV": {"solution_energy": -0.13, "barrier": 0.03}, "at_the_top": {"neighbours": {"N": {"count": 1, "shortest_Å": 1.81, "mean_Å": 1.81}, "W": {"count": 5, "shortest_Å": 2.49, "mean_Å": 2.78}}, "charge_e": 0.67, "volume_Å³": 14.8, "moment_μB": 0.0}, "moving_most_across_the_top": "the guest", "at_the_end": {"neighbours": {"N": {"count": 1, "shortest_Å": 1.83, "mean_Å": 1.83}, "W": {"count": 6, "shortest_Å": 2.42, "mean_Å": 2.71}}, "charge_e": 0.48, "volume_Å³": 13.3, "moment_μB": 0.0}, "jump_Å": 2.1, "neighbours_left_behind": 4, "other_atoms_that_moved_over_1_Å": ["W 1.8", "N 1.0"], "band": [[0.0, 0.0], [0.2, 1.11], [0.7, 0.21], [0.6, 0.61], [0.1, 1.08], [0.1, 1.68], [0.1, 1.48], [0.3, 1.71], [1.2, 2.44], [2.0, 2.2], [2.1, 2.14]], "other_bands'_tops_eV": ["2.44", "3.12", "2.62 (unfinished)", "2.84 (unfinished)", "2.86 (unfinished)", "3.20 (unfinished)"], "moved_with_spin": false, "rise_in_the_cell's_pressure_from_start_to_top_GPa": -0.32}}, {"cell": 2, "doubts": ["Some of these results are doubtful; see the notes after them."], "solution_energy_eV": {"r²SCAN": 0.81, "PBEsol": 0.38, "RPBE": 0.78}, "barrier_eV": {"r²SCAN": 1.56, "PBEsol": 1.38, "RPBE": 1.47}, "top_over_the_element_eV": {"r²SCAN": 2.37, "PBEsol": 1.76, "RPBE": 2.25}, "end_over_start_eV": {"r²SCAN": 0.11, "PBEsol": 0.12, "RPBE": 0.12}, "log10_of_the_hop's_rate_per_s": {"100 °C": {"r²SCAN": -8.2, "PBEsol": -5.8, "RPBE": -7.0, "spread": 2.4}, "400 °C": {"r²SCAN": 1.4, "PBEsol": 2.8, "RPBE": 2.1, "spread": 1.4}}, "host_settled_by_eV": {"r²SCAN": 0.61}, "in_r²SCAN": {"start's_distance_from_the_void_Å": 2.7, "at_the_start": {"neighbours": {"N": {"count": 2, "shortest_Å": 1.85, "mean_Å": 1.92}, "W": {"count": 6, "shortest_Å": 2.39, "mean_Å": 2.58}}, "charge_e": 0.99, "volume_Å³": 9.6, "moment_μB": 0.0}, "host_atoms_displaced_over_1_Å_at_the_start": {"N": 2}, "rise_in_the_cell's_pressure_on_insertion_GPa": 1.81, "estimated_change_at_a_relaxed_volume_eV": {"solution_energy": -0.11, "barrier": -0.07}, "at_the_top": {"neighbours": {"N": {"count": 2, "shortest_Å": 1.71, "mean_Å": 1.87}, "W": {"count": 5, "shortest_Å": 2.32, "mean_Å": 2.6}}, "charge_e": 1.29, "volume_Å³": 9.3, "moment_μB": 0.0}, "moving_most_across_the_top": "the guest", "at_the_end": {"neighbours": {"N": {"count": 2, "shortest_Å": 1.73, "mean_Å": 1.78}, "W": {"count": 5, "shortest_Å": 2.37, "mean_Å": 2.61}}, "charge_e": 1.25, "volume_Å³": 9.5, "moment_μB": 0.0}, "jump_Å": 2.45, "neighbours_left_behind": 4, "other_atoms_that_moved_over_1_Å": ["W 1.5"], "band": [[0.0, 0.0], [0.1, 0.11], [0.4, 0.36], [1.1, 0.64], [1.9, 1.46], [2.4, 0.91], [2.5, 0.13]], "other_bands'_tops_eV": ["1.46", "1.46", "1.63 (unfinished)"], "proposed_paths_that_gave_no_band": 1, "moved_with_spin": false, "rise_in_the_cell's_pressure_from_start_to_top_GPa": 0.74}, "notes_on_the_results": {"doubts": ["The host settled by 0.6 eV around this guest, so its cell is no longer quite the one that other guests met."]}}, {"cell": 3, "solution_energy_eV": {"r²SCAN": 1.17, "PBEsol": 0.82, "RPBE": 1.39}, "barrier_eV": {"r²SCAN": 1.15, "PBEsol": 0.9}, "top_over_the_element_eV": {"r²SCAN": 2.32, "PBEsol": 1.72}, "end_over_start_eV": {"r²SCAN": 1.08, "PBEsol": 0.92, "RPBE": 0.91}, "log10_of_the_hop's_rate_per_s": {"100 °C": {"r²SCAN": -2.7, "PBEsol": 0.7, "RPBE": -1.3, "spread": 3.4}, "400 °C": {"r²SCAN": 4.5, "PBEsol": 6.4, "RPBE": 5.3, "spread": 1.9}}, "in_r²SCAN": {"start's_distance_from_the_void_Å": 0.4, "at_the_start": {"neighbours": {"N": {"count": 2, "shortest_Å": 1.81, "mean_Å": 1.83}, "W": {"count": 6, "shortest_Å": 2.39, "mean_Å": 2.69}}, "charge_e": 1.13, "volume_Å³": 10.2, "moment_μB": 0.0}, "host_atoms_displaced_over_1_Å_at_the_start": {}, "rise_in_the_cell's_pressure_on_insertion_GPa": 0.95, "estimated_change_at_a_relaxed_volume_eV": {"solution_energy": -0.02, "barrier": 0.02}, "at_the_top": {"neighbours": {"N": {"count": 3, "shortest_Å": 1.85, "mean_Å": 1.94}, "W": {"count": 8, "shortest_Å": 2.39, "mean_Å": 2.83}}, "charge_e": 1.46, "volume_Å³": 9.0, "moment_μB": 0.0}, "moving_most_across_the_top": "N, 3.6 Å from the guest", "at_the_end": {"neighbours": {"N": {"count": 2, "shortest_Å": 1.84, "mean_Å": 1.96}, "W": {"count": 6, "shortest_Å": 2.37, "mean_Å": 2.54}}, "charge_e": 0.86, "volume_Å³": 10.3, "moment_μB": 0.0}, "jump_Å": 2.13, "neighbours_left_behind": 5, "other_atoms_that_moved_over_1_Å": [], "band": [[0.0, 0.0], [0.2, 0.16], [0.6, 0.52], [1.3, 0.65], [1.3], [1.6, 1.02], [2.1, 1.0], [2.1, 0.98]], "other_bands'_tops_eV": ["1.12", "1.23 (to no well)", "1.30 (unfinished)", "1.41 (unfinished)", "1.65 (unfinished)"], "moved_with_spin": false, "rise_in_the_cell's_pressure_from_start_to_top_GPa": -0.87}}, {"cell": 3, "took_the_site_of_a_host_atom": "N", "solution_energy_eV": {"r²SCAN": -0.1, "PBEsol": -0.26, "RPBE": -0.21}, "barrier_eV": {"r²SCAN": 1.88, "PBEsol": 1.8, "RPBE": 1.76}, "top_over_the_element_eV": {"r²SCAN": 1.78, "PBEsol": 1.54, "RPBE": 1.55}, "end_over_start_eV": {"r²SCAN": 0.62, "PBEsol": 0.57}, "log10_of_the_hop's_rate_per_s": {"100 °C": {"r²SCAN": -12.5, "PBEsol": -11.4, "RPBE": -10.9, "spread": 1.6}, "400 °C": {"r²SCAN": -0.9, "PBEsol": -0.3, "RPBE": 0.0, "spread": 0.9}}, "in_r²SCAN": {"start's_distance_from_the_void_Å": 2.1, "at_the_start": {"neighbours": {"W": {"count": 7, "shortest_Å": 2.37, "mean_Å": 2.58}}, "charge_e": -0.17, "volume_Å³": 13.1, "moment_μB": 0.0}, "host_atoms_displaced_over_1_Å_at_the_start": {"N": 1}, "rise_in_the_cell's_pressure_on_insertion_GPa": 3.44, "estimated_change_at_a_relaxed_volume_eV": {"solution_energy": -0.2, "barrier": -0.1}, "at_the_top": {"neighbours": {"W": {"count": 6, "shortest_Å": 2.3, "mean_Å": 2.59}}, "charge_e": -0.09, "volume_Å³": 14.5, "moment_μB": 0.0, "atoms_near": "N 1.67 0.44 -1.49; W -1.48 -1.67 -0.59; W 1.44 1.93 0.29; W 2.33 -0.78 0.13; W -1.54 1.56 1.19; N 0.37 1.90 2.08; W -1.88 1.03 -1.91; W 0.92 -1.40 -2.48; N 1.43 -2.50 0.99; N -2.63 -0.10 1.62; N -0.29 -2.79 -1.58; W -1.47 -1.40 2.60; N -1.84 -2.73 1.07; W 1.53 -1.64 2.75"}, "moving_most_across_the_top": "the guest", "at_the_end": {"neighbours": {"N": {"count": 1, "shortest_Å": 1.79, "mean_Å": 1.79}, "W": {"count": 8, "shortest_Å": 2.45, "mean_Å": 2.67}}, "charge_e": 0.15, "volume_Å³": 12.9, "moment_μB": 0.0}, "jump_Å": 2.25, "neighbours_left_behind": 2, "other_atoms_that_moved_over_1_Å": ["W 1.3"], "band": [[0.0, 0.0], [0.1, 0.28], [0.1, 0.78], [0.1, 1.18], [0.1, 1.14], [0.6, 1.53], [1.1, 1.85], [1.6, 1.56], [2.1, 1.21], [2.2, 0.98], [2.2, 0.72]], "other_bands'_tops_eV": ["1.89", "1.91", "2.21 (unfinished)", "2.41 (unfinished)", "2.58 (unfinished)"], "proposed_paths_that_gave_no_band": 1, "moved_with_spin": false, "rise_in_the_cell's_pressure_from_start_to_top_GPa": 0.77}}], "run_times": ["a search for paths on the learned potential PET-MAD-S 1.6 (109 atoms): 6,471 s on 16 vCPUs (AMD EPYC).", "r²SCAN relaxations and elastic bands in our DFT code, for a guest in a void, 17 runs (109 atoms): 18 to 103 s each on one H200.", "searches for saddles and their ends with a learned potential, and not DFT, 9 runs (109 atoms): 39 to 155 s each on one shared H100.", "searches for lower electronic states, and single points in r²SCAN, PBEsol and RPBE, in our DFT code, 10 runs (108 to 109 atoms): 29 to 94 s each on one H200.", "r²SCAN relaxations and elastic bands in our DFT code, for a guest in a void, 3 runs (109 atoms): 52 to 88 s each on one H100.", "a search for paths on the learned potential PET-MAD-S 1.6, 4 runs (109 atoms): 912 to 3,102 s each on 4 vCPUs (AMD EPYC, AMD EPYC 9755).", "searches for lower electronic states, and single points in r²SCAN, PBEsol and RPBE, in our DFT code (109 atoms): 85 s on one H100.", "r²SCAN relaxation of an element's crystal in our DFT code (2 atoms): 6 s on 8 vCPUs (AMD EPYC).", "PBEsol relaxation of an element's crystal in our DFT code (2 atoms): 5 s on 8 vCPUs (AMD EPYC).", "RPBE relaxation of an element's crystal in our DFT code (2 atoms): 6 s on 8 vCPUs (AMD EPYC)."]}